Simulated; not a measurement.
{"formula": "SnCl2", "space_group": "Pnma", "property": "relaxed structure and formation energy", "method": {"name": "r²SCAN+rVV10", "program": "our DFT code", "known_error": "On crystals of molecules or chains in our tests, it missed measured formation enthalpies by 0.07 eV per atom and volumes by 3% on average. Its competing phases and elements may have used any of our builds. Put on one zero, their energies agreed within 0.13 meV per atom in nine of ten, but about one magnetic run in fifty ended in another state."}, "notes": ["A learned potential took the relaxation's first steps, and DFT finished it. No distortion of lower symmetry was looked for, except any that an order of spins or orbitals brings, so the crystal may be unstable against one.", "The values with spin–orbit coupling rest on a further run, with no atom moved. All the others leave it out. In our tests on six compounds, our DFT code and VASP differed by 0.01 eV per atom on average in the coupling's effect on the formation energy.", "The hull is built from a list of measured and predicted phases of these elements, in the same method. Most of those were relaxed by a learned potential and then loosely by DFT, which in a few left the potential's cell as it was.", "A label such as Cl1 counts that element's sites, in the structure's order.", "The formation energy is relative to grey Sn and Cl₂ molecules.", "The gap of a halide in r²SCAN+rVV10 is typically 25 to 35% too narrow, by our tests."], "values": {"formation_energy_eV_per_atom": -1.218, "energy_above_hull_meV_per_atom": 0, "cohesive_energy_eV_per_atom": 3.25, "band_gap_eV": 3.37, "gap_is_direct": false, "least_direct_gap_eV": 3.6, "density_g_per_cm3": 4.01, "volume_Å3_per_atom": 26.19, "magnetic_order": "none", "formation_energy_with_spin_orbit_eV_per_atom": -1.207, "band_gap_with_spin_orbit_eV": 3.31, "least_direct_gap_with_spin_orbit_eV": 3.54, "dimensions_of_bonding": 1, "is_polar": false, "nearest_neighbours_Å": {"Sn–Cl": 2.64}, "neighbours": {"Sn": "6 Cl at 2.64 to 3.23 Å [1 more Cl at 3.34 Å]", "Cl1": "3 Sn (1 at 2.64 and 2 at 3.03 Å)", "Cl2": "3 Sn (2 at 2.75 and 1 at 3.23 Å, the nearest two 104° apart)"}, "lowest_mixture_of_other_formulas": [{"formula": "SnCl4", "space_group": "P2_1/c", "share_of_atoms": 0.833, "formation_energy_eV_per_atom": -1.183, "structure_is_from": "the Materials Project"}, {"formula": "Sn", "share_of_atoms": 0.167}], "energy_above_that_mixture_meV_per_atom": -232}, "measured": ["Measured at an unlisted temperature: a = 7.793 Å, b = 4.430 Å and c = 9.207 Å (Acta Crystallographica 14, 1002, 1961; COD 2310517). The relaxed volume is 1.1% smaller. In the measured cell, the relaxed fractional coordinates put every atom within 0.03 Å of its measured place.", "The measured enthalpy of formation is −1.123 eV per atom, at 298 K, taken here to be of the form with space group Pnma (quoted by Wikipedia).", "The measured bulk modulus is 27.9 ± 2.1 GPa, at room temperature, by x-ray diffraction under pressure, on a powder (Smart et al., Physical Review B, 2023).", "The measured melting point is 520 K (quoted by Seko et al., arXiv:1310.1546, 2013).", "A measured enthalpy of formation is usually for about 298 K, and from the elements in their standard states. It includes zero-point motion and the heat that the compound and its elements take up from 0 K, which a calculated formation energy leaves out.", "Measured: band gap 3.9 eV.", "Measured: band gap 3.9 eV (300 K, diffuse reflectance).", "Measured: cohesive energy 3.008 eV per atom (enthalpy of atomisation at 298.15 K).", "Measured: cohesive energy 3.13 eV per atom (heats of formation).", "Measured: cohesive energy 870.6 kJ/mol (standard enthalpy of atomisation at 298 K).", "Measured: density 3.9 g/cm³ (298 K).", "Measured: density 3.95 g/cm³ (given as specific gravity).", "Measured: density 3.951 g/cm³.", "Measured: formation enthalpy -328 kJ/mol (298 K).", "Measured: formation enthalpy -325.1 kJ/mol (298 K).", "Measured: formation enthalpy -325 kJ/mol (298 K).", "Measured: volume 26.49 Å³/atom (diffraction)."], "structure": {"cell": {"a": 7.827, "b": 4.316, "c": 9.304}, "sites": [["Sn", "4c", 0.2305, 0.25, 0.0708], ["Cl", "4c", 0.0226, 0.25, 0.8479], ["Cl", "4c", 0.143, 0.25, 0.4223]], "relaxed_in": "r²SCAN+rVV10", "before_relaxation": {"source": "a measured one from the Crystallography Open Database", "space_group": "Pnma", "cell": {"a": 7.793, "b": 4.43, "c": 9.207}, "sites": [["Sn", "4c", 0.231, 0.25, 0.074], ["Cl", "4c", 0.022, 0.25, 0.845], ["Cl", "4c", 0.144, 0.25, 0.425]]}}, "notes_on_the_results": {"notes": ["Through its 6 Cl, Sn shares edges with 6 Sn.", "The strongest bonds, judged by their lengths, form chains, and the shortest contact between those is Sn–Cl at 3.23 Å.", "Another structure of this formula, one built by analogy with a form of SnBr₂, in space group P6_3/m, lies 5 meV per atom above the crystal, which counts as a tie, and its volume is about 4% larger.", "No moments survive from a start with parallel spins.", "The band gap is indirect, from a point near k = (0, 0.33, 0) to the zone-boundary point k = (0.5, 0, 0.5). The least direct gap lies at a point near k = (0.43, 0, 0.22). Here k is in the reciprocal axes of the conventional cell."]}, "run_times": {"relaxation_and_ground_state": ["Our DFT code, r²SCAN+rVV10 single point, 2 runs (12 atoms): 4 s (24 k-points) and 9 s (36 k-points, spin-polarised) on 4 vCPUs (AMD EPYC).", "Our DFT code, r²SCAN+rVV10 relaxation, 2 runs (12 atoms): 11 s (126 k-points, 2 steps) and 16 s (36 k-points, 9 steps) on 16 vCPUs (AMD EPYC).", "Our DFT code, r²SCAN+rVV10 single point with band energies (12 atoms, 36 k-points, bands at 69 k-points): 5 s on 16 vCPUs (AMD EPYC).", "Our DFT code, r²SCAN+rVV10 single point with band energies, 4 runs (12 atoms, 36 k-points): from 5 s (bands at 14 k-points) to 6 s (bands at 20 k-points) on 4 vCPUs (AMD EPYC), summing to 22 s.", "Our DFT code, r²SCAN+rVV10+SOC single point with band energies (12 atoms, 24 k-points, bands at 15 k-points): 26 s on 16 vCPUs (AMD EPYC).", "Together these used 18 vCPU-minutes."]}}